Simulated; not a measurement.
{"formula": "Mg3HgO4", "space_group": "Pmn2_1", "property": "lattice thermal conductivity", "of": {"temperature_K": 600}, "method": {"name": "the phonons' Boltzmann equation with three-phonon, four-phonon and isotope scattering, and wave-like tunnelling between branches, on forces from r²SCAN", "program": "The DFT code, phono3py 4.13 and FourPhonon 1.3, with our own scripts for the force constants", "known_error": "In our test of r²SCAN near 300 K on 44 crystals that are bonded in three dimensions, it lay typically 13% above single crystals' measured values and 50% above polycrystals', and one in ten was off by a factor of 2."}, "notes": ["Mg and Hg are ordered here on sites with like surroundings, over which a real sample may mix them at random. The conductivity is the ordered model's. Scattering by disorder is left out, so the disordered alloy's may be several times lower, above all where it mixes unlike masses.", "The conductivity is a mean over directions, for the perfect lattice as it is at 0 K, whether or not that survives to this temperature.", "The force constants were fitted to the forces in 86 randomly displaced supercells, with Born charges found by perturbation theory with r²SCAN.", "The strongest bonds set the cubic forces' share, which says little of a loosely held atom.", "The carriers' medians are weighted by the heat that each mode carries, and that of the free path needn't be the product of the other two. These medians follow whichever modes still carry the heat, so more scattering can raise them.", "Branches are counted from the lowest at each wavevector.", "The phonons' mesh has 441 wavevectors, and a listed mode's share of the heat is that of all its equivalent wavevectors together. The modes nearest Γ also stand for the longer waves that the mesh misses, so their shares, and those of the lowest frequencies, depend on the mesh. The four-phonon rates are sampled at random, so the lifetime and share of a mode that is scattered mostly that way can be far off.", "Tunnelling between branches is in the conductivity, and is left out of the shares of the heat and of the medians.", "Wavevectors q are in the reciprocal axes of the conventional cell.", "The values leave out spin–orbit coupling.", "The remaining notes are on the crystal's structure and ground state.", "The gap in r²SCAN is typically 20 to 30% too narrow, by our tests."], "structure": {"cell": {"a": 6.709, "b": 5.802, "c": 5.372}, "sites": [["Mg", "2a", 0, 0.1748, 0], ["Mg", "4b", 0.2488, 0.6645, 0.9991], ["Hg", "2a", 0, 0.8349, 0.4976], ["O", "2a", 0, 0.2065, 0.3661], ["O", "2a", 0, 0.8409, 0.9268], ["O", "4b", 0.225, 0.3499, 0.8647]], "relaxed_in": "r²SCAN", "starting_structure": "a calculated one from the Alexandria database"}, "values": {"conductivity_W_per_m_K": 5.0, "conductivity_by_axis_W_per_m_K": {"a": 5.0, "b": 3.9, "c": 6.2}, "isotopically_pure_conductivity_W_per_m_K": 5.1, "conductivity_in_100_nm_grains_W_per_m_K": 3.7, "conductivity_by_axis_within_one_100_nm_grain_W_per_m_K": {"a": 3.7, "b": 2.8, "c": 4.6}, "frequency_below_which_heat_is_carried_in_100_nm_grains_cm-1": {"50%": 171, "90%": 301}, "percent_of_heat_by_the_lowest_three_branches_in_100_nm_grains": 31, "lattice_thermal_diffusivity_mm2_per_s": 1.7, "isochoric_heat_capacity_MJ_per_m3_K": 2.95, "heat_carriers": {"median_free_path_nm": 8.1, "median_speed_km_per_s": 2.4, "median_lifetime_ps": 3.6, "percent_of_heat_capacity_that_carries_half_the_heat": 1.8}, "frequency_below_which_heat_is_carried_cm-1": {"50%": 63, "90%": 269}, "percent_of_heat_by_frequency_cm-1": {"0 to 50": 47, "50 to 100": 4, "100 to 150": 6, "150 to 200": 15, "200 to 250": 13, "250 to 300": 8, "300 to 350": 2, "350 to 400": 1, "over 400": 4}, "percent_of_heat_by_branch": {"1": 19, "2": 20, "3": 11, "4": 0, "5": 0, "6": 0, "7 to 48": 50}, "modes_that_carry_the_most_heat": [{"branch": 2, "at": "q = (0, 0, 1/9)", "equivalent_wavevectors": 2, "frequency_cm-1": 17, "speed_km_per_s": 2.4, "lifetime_ps": 150, "percent_of_heat": 2.8}, {"branch": 3, "at": "q = (1/7, 0, 0)", "equivalent_wavevectors": 2, "frequency_cm-1": 37, "speed_km_per_s": 4.3, "lifetime_ps": 41, "percent_of_heat": 2.6}, {"branch": 3, "at": "q = (0, 0, 1/9)", "equivalent_wavevectors": 2, "frequency_cm-1": 41, "speed_km_per_s": 5.2, "lifetime_ps": 29, "percent_of_heat": 2.6}, {"branch": 1, "at": "q = (1/7, 0, 1/9)", "equivalent_wavevectors": 4, "frequency_cm-1": 24, "speed_km_per_s": 2.3, "lifetime_ps": 71, "percent_of_heat": 2.4}, {"branch": 2, "at": "q = (0, 1/7, 0)", "equivalent_wavevectors": 2, "frequency_cm-1": 22, "speed_km_per_s": 2.5, "lifetime_ps": 87, "percent_of_heat": 2.3}, {"branch": 1, "at": "q = (0, 0, 1/9)", "equivalent_wavevectors": 2, "frequency_cm-1": 17, "speed_km_per_s": 2.3, "lifetime_ps": 130, "percent_of_heat": 2.3}, {"branch": 2, "at": "q = (1/7, 0, 0)", "equivalent_wavevectors": 2, "frequency_cm-1": 20, "speed_km_per_s": 2.7, "lifetime_ps": 90, "percent_of_heat": 2.2}, {"branch": 3, "at": "q = (0, 1/7, 0)", "equivalent_wavevectors": 2, "frequency_cm-1": 43, "speed_km_per_s": 4.2, "lifetime_ps": 27, "percent_of_heat": 2.0}], "heat_capacity_weighted_anharmonic_linewidth_percent_of_frequency": 2.8, "cubic_forces_at_classical_thermal_displacements_percent_of_harmonic": 30, "four_phonon_percent_of_heat_carrying_phonons_scattering": 22, "tunnelling_percent_of_conductivity": 11}, "ground_state": {"method": "r²SCAN", "program": "dft", "energy_above_hull_meV_per_atom": 128, "magnetic_order": "none"}, "notes_on_the_results": {"notes": ["The conductivity would be 30% higher without four-phonon scattering, and 1% lower in the relaxation-time approximation.", "Our own correction for the longest sound waves, which phono3py's mesh samples poorly, gives 12% of the conductivity.", "The grains' walls are taken to scatter every phonon. The conductivity in grains includes 0.55 W/(m K) of tunnelling, which was calculated again with the walls' scattering added to the modes' widths. The values by axis within one grain include tunnelling.", "Tunnelling isn't calculated again for the mean values without four-phonon scattering and with one isotope of each element, but is held at 0.55 W/(m K).", "By the fitted force constants, the lowest optical mode at Γ is 55 cm⁻¹, moving the atoms mostly along a, with 92% of its kinetic energy on Hg; and the lowest mode of the waves that double the cell, at q = (0, 1/2, 0), is 41 cm⁻¹, moving the atoms mostly along a, with 85% of its kinetic energy on Hg. A mode can be low because its atoms are heavy, so these shares needn't show which atom is held most loosely.", "A separate calculation of its harmonic spectrum, by frozen waves, found no imaginary mode at its own wavevectors."]}, "run_times": {"this_property": ["Drawing of randomly displaced supercells: 2 s on 4 vCPUs (AMD EPYC).", "r²SCAN single point, 80 runs: from 8 s (80 atoms, 4 k-points) to 31 s (80 atoms, 18 k-points) on 16 vCPUs, summing to 18 min.", "r²SCAN single point, 10 runs (48 atoms): from 19 s (2×2×2 k-mesh) to 24 s (9 k-points) on 4 vCPUs (AMD EPYC), summing to 3.5 min.", "r²SCAN DFPT permittivity and Born charges with their ground state (16 atoms, 72 k-points, further k-points of its own for the field's response): 66 s on 16 vCPUs (AMD EPYC).", "phono3py and FourPhonon, phonon Boltzmann transport with three-phonon scattering and randomly sampled four-phonon processes, after a fit of force constants to given forces (16 atoms, 441 three-phonon q-points): 3.4 min on 16 vCPUs (AMD EPYC).", "Together these used 6.2 vCPU-hours."]}}